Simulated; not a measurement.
{"formula": "Ag6Mo10O33", "space_group": "P-1", "property": "point defect", "of": {"defect": "Ta on Mo's site", "site": ["Mo", "2i", 0.182, -0.0007, 0.6842]}, "method": {"name": "HSE06 supercell at one k-point, with the atoms held where r²SCAN left them after a search in PBEsol, and corrected for its size", "program": "VASP 6.6.1, with our DFT code for the band gap and the permittivities, and pydefect 0.10.1 for the correction"}, "notes": ["Charges from +1 to −1 were calculated, in a supercell of 98 atoms whose images lie 9.5 Å apart. There, at one mean-value k-point, away from Γ, VASP relaxed eleven defect structures with PBEsol, and then, with r²SCAN, the best at each charge that the defect held. A relaxation stops, often at its first step in the second functional, once it is predicted to gain under 4 meV more in the first or 8 meV in the second, and that gain is counted. One that runs out of steps may have up to 50 meV left. The size correction (after Kumagai and Oba) uses a static permittivity of 12 to 30 by axis. Of three sites it is on the one that is lowest at a charge of −1, by 0.31 and 0.35 eV in PBEsol. Its other charges were started only there, and on another site its levels may differ. Of the five sites that Mo has, only three were calculated.", "Where Ta has a partly filled d or f shell, its levels are less sure, since its structures and spins come from semilocal functionals, and a hybrid too can misplace such a shell.", "Only the nearest neighbours are listed, so longer bonds may be left out.", "In such a compound of Mo, HSE06's gap may be too wide as well as too narrow, and the levels' depths err with it.", "Spin–orbit coupling is left out, though it is strong in the 5d shell of Ta, so any level or spin that involves that shell is less sure.", "The remaining notes are on the crystal's structure and ground state.", "r²SCAN puts Cu's and Ag's filled d levels too high, so such a compound's gap is typically 0.8 to 1.5 eV too narrow, and can close."], "caution": "Some of these results are doubtful; see the notes after them.", "values": {"host_band_gap_eV": 3.12, "stable_charges": null, "transition_levels": [{"charges": "0/-1", "above_valence_band_eV": null, "below_conduction_band_eV": null}]}, "structure": {"cell": {"a": 7.527, "b": 8.18, "c": 11.269, "alpha": 83.68, "beta": 77.36, "gamma": 74.75}, "sites": [["Ag", "2i", 0.1606, 0.478, 0.2098], ["Ag", "2i", 0.347, 0.0146, 0.2474], ["Ag", "2i", 0.494, 0.4472, 0.7621], ["Mo", "2i", 0.0678, 0.7647, 0.5074], ["Mo", "2i", 0.1505, 0.2041, 0.97], ["Mo", "2i", 0.182, -0.0007, 0.6842], ["Mo", "2i", 0.2904, 0.797, 0.9836], ["Mo", "2i", 0.4348, 0.2281, 0.4922], ["O", "1a", 0, 0, 0], ["O", "2i", 0.0302, 0.0115, 0.3764], ["O", "2i", 0.0373, 0.6201, 0.6264], ["O", "2i", 0.0993, 0.1713, 0.7742], ["O", "2i", 0.1054, 0.6686, 0.0218], ["O", "2i", 0.1787, 0.2122, 0.1181], ["O", "2i", 0.1778, 0.6512, 0.3814], ["O", "2i", 0.1864, 0.1756, 0.5188], ["O", "2i", 0.215, 0.8273, 0.7879], ["O", "2i", 0.2574, 0.3539, 0.8887], ["O", "2i", 0.2937, 0.8242, 0.5303], ["O", "2i", 0.327, 0.8006, 0.1301], ["O", "2i", 0.3484, 0.0065, 0.9208], ["O", "2i", 0.3915, 0.3826, 0.5917], ["O", "2i", 0.4049, 0.3306, 0.3531], ["O", "2i", 0.4432, 0.0148, 0.6216], ["O", "2i", 0.4839, 0.6509, 0.9147]], "relaxed_in": "r²SCAN", "starting_structure": "a calculated one from the Materials Project"}, "ground_state": {"method": "r²SCAN", "program": "our DFT code", "energy_above_hull_meV_per_atom": 15, "magnetic_order": "none"}, "notes_on_the_results": {"notes": ["VASP then ran HSE06 on two of the defect's structures and on the perfect cell, with the atoms held. Those are the states that were stable in r²SCAN or might become so, with any other spin that lay lowest in PBEsol but that neither of the two could hold, and the hybrid hasn't tested any other charge. The valence-band top is the perfect cell's highest level, moved by r²SCAN's step from its k-point to the true top, and the gap of 3.1 eV is HSE06's by our DFT code.", "The study in r²SCAN has these doubts. A hole traps itself beside it by 0.80 eV, and in the perfect crystal by 0.72 eV, so the defect hardly binds it, and the energy and levels at a charge of 0 aren't counted. The hybrid ran only on its structures, so a level beside a charge of 0 isn't settled here either.", "As the Fermi level rises through the gap, the defect's charge seems to go from 0 to −1. (0/−1) isn't settled, and came out 0.68 eV above the valence-band top and 2.44 eV below the conduction-band bottom. No positive state was found to be stable in the gap (but no starting structure put a second hole into the first one's distortion).", "Counting from the valence-band top, the study from r²SCAN's energies, in the same gap, has (0/−1) at 0.80 eV. That study's energy at a charge of 0 isn't plain r²SCAN's, whose self-interaction tends to spread a carrier. The trapped hole's energy is taken from its orbital, as calculated in the same structure without that carrier. Not all of that study's levels are settled.", "At a charge of −1, it has 4 O at 1.82 to 2.04 Å, where Mo had 4 O at 1.72 to 1.97 Å. At a charge of 0, with one unpaired electron and 51% of the atoms' spin on one Ag, it has 4 O at 1.82 to 2.03 Å, where Mo had 4 O at 1.72 to 1.97 Å.", "At a charge of 0, HSE06 leaves a force of 0.9 eV/Å, net of any in the perfect cell, on an atom, so that state might gain up to some tenths of an eV by relaxing. With self-interaction taken out, the study in r²SCAN traps a hole 0.80 eV from the valence-band top, at a charge of 0. Methods can differ by half an eV or more on such a carrier, even on one structure."], "on_the_method": {"known_error": "Only two deep acceptors' levels were checked, which were 0.06 and 0.13 eV deeper than measured."}}, "run_times": {"this_property": ["Our DFT code, r²SCAN single point (49 atoms, 18 k-points): 11 s on 16 vCPUs (AMD EPYC).", "Our DFT code, HSE06 single point with band energies (49 atoms, 18 k-points, bands at 4 k-points): 8.1 min on 32 vCPUs (AMD EPYC).", "Our DFT code, r²SCAN single point with band energies (49 atoms, 32 k-points, bands at 4 k-points): 18 s on 16 vCPUs (AMD EPYC).", "Our DFT code, r²SCAN DFPT Γ-point phonons, permittivity and Born charges with their ground state (49 atoms, 32 k-points, further k-points of its own for the field's response): 8.8 min on 16 vCPUs (AMD EPYC).", "Our DFT code, r²SCAN DFPT Γ-point phonons with their ground state (49 atoms, 96 k-points): 34 min on 16 vCPUs (AMD EPYC).", "pydefect, finite-size charge corrections, 18 runs: 2 to 6 s each on 4 vCPUs, summing to 61 s.", "Its runs, timed or not, include those on the perfect crystal, and the semilocal search for the defect's structures."]}}